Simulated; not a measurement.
{"material": "amorphous La₀.₉Sc₀.₁O₁.₅ on GaN", "family": "amorphous insulators on GaN and silicon carbide", "design": {"channel": "GaN", "host": "La", "guest": "Sc", "share": 0.1, "nitrogen": 0}, "what": "one cell of amorphous La₀.₉Sc₀.₁O₁.₅", "formula": "La34Sc4O57", "method": "Quenched from the melt with the learned potential PET-MAD, which also gave the vibrations, and relaxed with its cell in r²SCAN (our DFT code). The gap with vibrations is from one snapshot, so its difference from the gap at rest is noisy. A gap is at Γ. It passes over one filled level for every 20 anions, and up to as many empty ones that are spread over fewer than ten atoms. The optical permittivity is from r²SCAN in VASP.", "check_against_measurements": {"summary": "Barriers for holes were compared with 18 photoemission values from three groups, mostly of simple oxides on GaN. A change of insulator within one group's values was 0.63 eV off, against 1.03 eV for predicting no change, but among the metal oxides alone it was hardly better than predicting no change. Barriers for electrons failed the same check (1.6 eV off, no better than no change), and oxynitrides, the interface's own dipole and the other properties are unchecked.", "properties": {"barrier for holes": {"bar": "missed, with an error in a change of 0.63 eV, where 0.5 was allowed and predicting no change gives 1.03", "least_change_taken_as_resolved": "0.65 eV"}}, "failed": {"barrier for electrons": "an error in a change of 1.63 eV, against a bar of 0.50 and 1.60 for predicting no change"}}, "known_limit": "Against 12 measured cases on GaN and SiC, ten of this method's conduction edges were within about 0.8 eV, as often high as low. MgO's was about 3 eV too low, and that of an oxide of Al and Ti 1.5 eV too high. So a change in the barrier for electrons between insulators was no better than predicting none.", "caveats": ["By our own rule, a cell is partly crystallised if its cations' strongest Bragg peak is over half a perfect crystal's. Glassy ones have 0.15 to 0.4 of it, and some lie between.", "The hybrid's gaps of these glasses can miss those of real films by about 2 eV either way. Silica's is 9.9 eV against a measured 8.9 (Afanas'ev and Stesmans, 2000), and MgO's barriers on GaN are 2.3 eV for holes and 0.1 for electrons, against a measured 1.2 and 2.8 (Supardan and colleagues, 2019)."], "quench_ps": 13.8, "partly_crystallised": false, "density_g_cm3": 5.913, "optical_permittivity_zz": 4.181, "gap_ev": {"r2scan": 3.757, "hse06": 4.748, "dielectric_dependent_pbe0": 5.393, "dielectric_dependent_pbe0_with_vibrations": 5.15}, "cations": {"La": {"anions_around": 6.294, "median_bond_angstrom": 2.469}, "Sc": {"anions_around": 5.25, "median_bond_angstrom": 2.05}}, "largest_force_left_ev_angstrom": 0.037, "structure_from_learned_potential": {"lattice_angstrom": [[11.747, 0.0, 0.0], [0.0, 11.747, 0.0], [0.0, 0.0, 11.747]], "sites_fractional": [["O", 0.4039, 0.5955, 0.2711], ["La", 0.0527, 0.6986, 0.4063], ["Sc", 0.9436, 0.4272, 0.943], ["O", 0.1976, 0.36, 0.7146], ["La", 0.7837, 0.7273, 0.2627], ["Sc", 0.4276, 0.3104, 0.5275], ["O", 0.6487, 0.579, 0.2378], ["O", 0.2065, 0.812, 0.3526], ["La", 0.8409, 0.566, 0.5527], ["O", 0.0049, 0.0326, 0.2041], ["La", 0.9884, 0.3225, 0.6883], ["La", 0.3624, 0.1284, 0.0833], ["La", 0.3113, 0.413, 0.2573], ["O", 0.5834, 0.2236, 0.567], ["O", 0.9976, 0.2716, 0.8951], ["La", 0.5386, 0.3434, 0.9695], ["O", 0.884, 0.5229, 0.3408], ["La", 0.059, 0.1863, 0.0691], ["La", 0.5323, 0.0706, 0.7587], ["O", 0.558, 0.9523, 0.5986], ["O", 0.1362, 0.5278, 0.3111], ["O", 0.0679, 0.8794, 0.8289], ["O", 0.8671, 0.1615, 0.6955], ["O", 0.2656, 0.3308, 0.4604], ["La", 0.7654, 0.6313, 0.8827], ["O", 0.3384, 0.2907, 0.9382], ["La", 0.5269, 0.9223, 0.2711], ["La", 0.6411, 0.8889, 0.9961], ["La", 0.0104, 0.982, 0.644], ["O", 0.0256, 0.2521, 0.4977], ["O", 0.6556, 0.4965, 0.0116], ["Sc", 0.1849, 0.1892, 0.5387], ["O", 0.6437, 0.5939, 0.619], ["La", 0.5086, 0.6046, 0.0786], ["La", 0.9805, 0.8802, 0.0374], ["O", 0.4522, 0.3159, 0.1487], ["La", 0.53, 0.593, 0.419], ["O", 0.5904, 0.7249, 0.8944], ["O", 0.45, 0.5195, 0.891], ["La", 0.1805, 0.0133, 0.3021], ["O", 0.4893, 0.7933, 0.1158], ["O", 0.1087, 0.1446, 0.6887], ["O", 0.3122, 0.949, 0.1656], ["O", 0.8583, 0.7393, 0.4467], ["La", 0.2573, 0.8929, 0.9064], ["La", 0.7879, 0.1734, 0.5077], ["O", 0.0616, 0.538, 0.9025], ["O", 0.406, 0.0415, 0.9], ["O", 0.0396, 0.541, 0.583], ["O", 0.8152, 0.7932, 0.9881], ["O", 0.6228, 0.7775, 0.3963], ["La", 0.2986, 0.8549, 0.5458], ["O", 0.1589, 0.7685, 0.0381], ["La", 0.2918, 0.7469, 0.1894], ["La", 0.0594, 0.6916, 0.7502], ["O", 0.389, 0.9898, 0.4059], ["O", 0.5469, 0.0799, 0.1512], ["O", 0.8842, 0.0629, 0.0169], ["O", 0.381, 0.6704, 0.5381], ["O", 0.2677, 0.54, 0.0896], ["O", 0.255, 0.6078, 0.7487], ["O", 0.3534, 0.8408, 0.7413], ["O", 0.3618, 0.1568, 0.605], ["La", 0.4568, 0.659, 0.7386], ["La", 0.5932, 0.2449, 0.2648], ["O", 0.7117, 0.2614, 0.0852], ["La", 0.6447, 0.3921, 0.6818], ["La", 0.0646, 0.588, 0.118], ["La", 0.7993, 0.1735, 0.8793], ["O", 0.1827, 0.0757, 0.964], ["La", 0.0014, 0.3706, 0.3432], ["O", 0.1551, 0.0271, 0.498], ["O", 0.6862, 0.0087, 0.8478], ["O", 0.2112, 0.2046, 0.2075], ["La", 0.257, 0.4723, 0.8963], ["O", 0.8034, 0.3695, 0.5696], ["O", 0.4887, 0.3764, 0.3802], ["La", 0.7227, 0.8369, 0.562], ["O", 0.8126, 0.2551, 0.3152], ["O", 0.6262, 0.0804, 0.38], ["O", 0.4462, 0.4411, 0.6247], ["Sc", 0.5012, 0.0721, 0.4999], ["O", 0.6141, 0.2465, 0.8179], ["O", 0.9896, 0.3764, 0.1241], ["La", 0.2399, 0.5058, 0.5796], ["O", 0.8452, 0.9822, 0.5322], ["O", 0.8629, 0.701, 0.7085], ["La", 0.7773, 0.4406, 0.1665], ["O", 0.829, 0.4303, 0.8136], ["O", 0.1074, 0.7964, 0.5846], ["La", 0.2585, 0.1816, 0.8027], ["O", 0.7246, 0.906, 0.1899], ["O", 0.8762, 0.5584, 0.044], ["La", 0.8081, 0.0827, 0.1983], ["O", 0.983, 0.7448, 0.2133]]}, "structure_after_r2scan": {"lattice_angstrom": [[11.782, 0.036, -0.14], [0.036, 11.643, 0.291], [-0.14, 0.291, 11.912]], "sites_fractional": [["O", 0.3971, 0.5911, 0.2797], ["La", 0.0467, 0.7026, 0.3944], ["Sc", 0.943, 0.4305, 0.939], ["O", 0.2003, 0.3521, 0.7101], ["La", 0.7743, 0.724, 0.2587], ["Sc", 0.4214, 0.3021, 0.5298], ["O", 0.6465, 0.5614, 0.246], ["O", 0.2006, 0.8191, 0.35], ["La", 0.8418, 0.5666, 0.5489], ["O", 0.0089, 0.0858, 0.2348], ["La", 0.9893, 0.3209, 0.6913], ["La", 0.3713, 0.1281, 0.0759], ["La", 0.3067, 0.4057, 0.2577], ["O", 0.5799, 0.2168, 0.5735], ["O", 0.9988, 0.2751, 0.8966], ["La", 0.5524, 0.3448, 0.9659], ["O", 0.8889, 0.527, 0.3385], ["La", 0.0684, 0.1902, 0.071], ["La", 0.5403, 0.0681, 0.7606], ["O", 0.5588, 0.9442, 0.6074], ["O", 0.1357, 0.5323, 0.3074], ["O", 0.0572, 0.8701, 0.8287], ["O", 0.8653, 0.1635, 0.6992], ["O", 0.2568, 0.3279, 0.4607], ["La", 0.7553, 0.6362, 0.8742], ["O", 0.3527, 0.284, 0.9301], ["La", 0.5292, 0.9275, 0.2731], ["La", 0.6251, 0.8824, 0.9966], ["La", 0.0069, 0.9766, 0.6444], ["O", 0.018, 0.2526, 0.5049], ["O", 0.6569, 0.5048, 0.0131], ["Sc", 0.179, 0.1881, 0.5444], ["O", 0.6448, 0.5966, 0.615], ["La", 0.5011, 0.5855, 0.0984], ["La", 0.9687, 0.8691, 0.0211], ["O", 0.4707, 0.3549, 0.1431], ["La", 0.5231, 0.5889, 0.4283], ["O", 0.5851, 0.7391, 0.8717], ["O", 0.4526, 0.5186, 0.8872], ["La", 0.1917, 0.0248, 0.3054], ["O", 0.4908, 0.7823, 0.1239], ["O", 0.1104, 0.1347, 0.6935], ["O", 0.3258, 0.9528, 0.1756], ["O", 0.855, 0.7434, 0.4361], ["La", 0.2536, 0.8915, 0.9063], ["La", 0.7854, 0.175, 0.5106], ["O", 0.0673, 0.5348, 0.9003], ["O", 0.4206, 0.0246, 0.9058], ["O", 0.0358, 0.5334, 0.587], ["O", 0.7996, 0.7867, 0.99], ["O", 0.6159, 0.7711, 0.3933], ["La", 0.2901, 0.8584, 0.5458], ["O", 0.1613, 0.7725, 0.0429], ["La", 0.2925, 0.7518, 0.1975], ["La", 0.0588, 0.6842, 0.7432], ["O", 0.3904, 0.9905, 0.4088], ["O", 0.5491, 0.0992, 0.1594], ["O", 0.9046, 0.0594, 0.0265], ["O", 0.3765, 0.6741, 0.5368], ["O", 0.2684, 0.5336, 0.087], ["O", 0.2533, 0.5993, 0.7436], ["O", 0.3341, 0.8384, 0.742], ["O", 0.3592, 0.1484, 0.609], ["La", 0.4515, 0.6656, 0.738], ["La", 0.5925, 0.2548, 0.2713], ["O", 0.7344, 0.2614, 0.0716], ["La", 0.6438, 0.391, 0.6782], ["La", 0.0687, 0.5866, 0.1134], ["La", 0.8057, 0.171, 0.8838], ["O", 0.1922, 0.0749, 0.9647], ["La", 1.0, 0.3697, 0.3449], ["O", 0.1545, 0.0304, 0.4971], ["O", 0.6912, 0.0121, 0.8625], ["O", 0.2355, 0.2099, 0.1984], ["La", 0.2625, 0.4667, 0.8976], ["O", 0.7956, 0.3726, 0.5662], ["O", 0.4771, 0.3593, 0.3813], ["La", 0.7197, 0.8297, 0.5589], ["O", 0.8035, 0.2639, 0.314], ["O", 0.6246, 0.0791, 0.3889], ["O", 0.4465, 0.4403, 0.6097], ["Sc", 0.5032, 0.0664, 0.5039], ["O", 0.6186, 0.245, 0.8174], ["O", 0.9975, 0.377, 0.1255], ["La", 0.2394, 0.5054, 0.5769], ["O", 0.8392, 0.9823, 0.5427], ["O", 0.8593, 0.7058, 0.6993], ["La", 0.7831, 0.44, 0.1606], ["O", 0.8266, 0.4366, 0.8099], ["O", 0.1018, 0.7935, 0.5791], ["La", 0.2655, 0.1768, 0.7989], ["O", 0.7207, 0.9115, 0.1882], ["O", 0.881, 0.5589, 0.0325], ["La", 0.8128, 0.091, 0.1974], ["O", 0.9752, 0.7468, 0.2042]]}, "run_times": ["r²SCAN and HSE06 on the channel's crystal in our DFT code (4 atoms): 11 s on 16 vCPUs (Intel Xeon).", "melt, quench and vibrations of the glass with PET-MAD, 6 runs (95 atoms): 1,626 to 1,825 s each on 4 vCPUs (AMD EPYC).", "r²SCAN relaxation of the glass in our DFT code, 6 runs (95 atoms): 167 to 710 s each on 16 vCPUs (AMD EPYC, Intel Xeon).", "levels of the glass in our DFT code, once with HSE06 and twice with dielectric-dependent PBE0, 6 runs (95 atoms): 281 to 521 s each on 16 vCPUs (AMD EPYC).", "melt and quench of the insulator on the channel with PET-MAD, 10 runs (277 atoms): 758 to 1,198 s each on 16 vCPUs (AMD EPYC, Intel Xeon).", "r²SCAN relaxation of the stack in our DFT code, 10 runs (367 atoms): 525 to 1,935 s each on 16 vCPUs (Intel Xeon)."]}